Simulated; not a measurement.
{"formula": "La5Ge3F", "space_group": "I4/mcm", "property": "electric field gradients and quadrupole couplings", "method": {"name": "r²SCAN", "program": "dft", "known_error": "In our tests on 74 crystals, none a known magnet or with a U, 83 quadrupole couplings lay typically 10% from the measured ones, but small ones can be far off, and in four salts with nearly degenerate d orbitals Fe's Mössbauer splittings were mostly 1.6 to 3 times too large."}, "notes": ["The gradients are for atoms at rest. Vzz is the tensor's principal value of largest size. A coupling is the size of eQVzz/h, for the isotope's tabulated quadrupole moment Q (Stone, IAEA, INDC(NDS)-0833, 2021). A site's number counts its element's sites in the structure's order.", "The gradients are those of the magnetic state, whose order, uneven filling of the orbitals or slight distortion can give a site a gradient or an asymmetry that the structure's symmetry forbids. Where it makes a site's atoms differ, the largest is given. An NQR line leaves out the hyperfine field of that order, which would split it.", "The remaining notes are on the crystal's structure and ground state.", "r²SCAN can give a metal moments that are too large, or that the real one lacks, and can choose the wrong order."], "caution": "Some of these results are doubtful; see the notes after them.", "structure": {"cell": {"a": 8.182, "c": 14.395}, "sites": [["La", "4c", 0, 0, 0], ["La", "16l", 0.1709, 0.6709, 0.1432], ["Ge", "4a", 0, 0, 0.25], ["Ge", "8h", 0.3735, 0.8735, 0], ["F", "4b", 0, 0.5, 0.25]], "relaxed_in": "r²SCAN", "starting_structure": "a calculated one from the Alexandria database"}, "values": {"sites": {"La1": {"Vzz_1e21_V_per_m2": 13.8, "asymmetry": 0.0, "Vzz_axis": "along c (towards a neighbouring Ge)", "isotope": "139La", "quadrupole_coupling_size_MHz": 68.9, "highest_NQR_line_MHz": 14.8}, "La2": {"Vzz_1e21_V_per_m2": 8.73, "asymmetry": 0.64, "Vzz_axis": "at 82° to its shortest bond (to F)", "isotope": "139La", "quadrupole_coupling_size_MHz": 43.5, "highest_NQR_line_MHz": 8.91}, "Ge1": {"Vzz_1e21_V_per_m2": 0.88, "asymmetry": 0.0, "isotope": "73Ge", "quadrupole_coupling_size_MHz": 4.19, "highest_NQR_line_MHz": 0.698}, "Ge2": {"Vzz_1e21_V_per_m2": 9.15, "asymmetry": 0.05, "isotope": "73Ge", "quadrupole_coupling_size_MHz": 43.4, "highest_NQR_line_MHz": 7.23}, "F": {"Vzz_1e21_V_per_m2": 0.52, "asymmetry": 0.0}}}, "ground_state": {"method": "r²SCAN", "program": "dft", "energy_above_hull_meV_per_atom": 64, "magnetic_order": "ferromagnetic"}, "notes_on_the_results": {"notes": ["At Ge1, Ge2 and F, a coarser mesh of k-points may change the gradient by up to a quarter, or by 0.04 × 10²¹ V/m² where it is small."]}, "run_times": {"this_property": ["r²SCAN single point with electric field gradients, 2 runs (18 atoms, spin-polarised): 52 s (200 k-points) and 2.3 min (432 k-points) on 16 vCPUs."]}}